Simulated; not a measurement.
{"formula": "Hg2TeBr3", "space_group": "P2_1/c", "property": "infrared spectrum", "method": {"name": "r²SCAN+rVV10, from the harmonic vibrations at Γ and the Born charges, with the response to a field in r²SCAN", "program": "dft", "known_error": "In our tests of r²SCAN on 200 measured infrared and Raman lines of 41 crystals, half of the frequencies were within 1.6% and nine in ten within 7%, soft ones worst, but no intensity was compared with a measurement."}, "notes": ["By symmetry, the optical modes are 18Ag + 18Bg, seen in Raman spectra alone; and 17Au + 16Bu, seen in infrared spectra alone.", "Only a few kinds of bond are examined in naming a mode's motion, so it may also stretch others.", "The lines are at their harmonic, transverse frequencies. Stability away from Γ wasn't calculated. Intensities are areas, averaged over directions and for a mole of the formula as it's written. A relative one has the largest as 100, and is null where symmetry forbids the line. Brackets give the direction of the field that is absorbed. Only the main shares of the kinetic energy are given.", "The values leave out spin–orbit coupling.", "The remaining notes are on the crystal's structure and ground state.", "The gap of a halide in r²SCAN+rVV10 is typically 25 to 35% too narrow, by our tests."], "caution": "Some of these results are doubtful; see the notes after them.", "values": {"infrared_active_lines": 33, "strongest_line_cm-1": 173, "its_intensity_km_per_mol": 73.2, "total_intensity_km_per_mol": 503, "highest_polar_longitudinal_frequency_cm-1": 190, "lines": [{"frequency_cm-1": 15, "symmetry": "Ag", "relative_intensity": null, "raman_active": true, "kinetic_energy": "Hg 92%"}, {"frequency_cm-1": 16, "symmetry": "Bg", "relative_intensity": null, "raman_active": true, "kinetic_energy": "Hg 90%"}, {"frequency_cm-1": 18, "symmetry": "Bu (⊥ b)", "relative_intensity": 14, "raman_active": false, "kinetic_energy": "Hg 75%, Br 19%"}, {"frequency_cm-1": 20, "symmetry": "Au (∥ b)", "relative_intensity": 0, "raman_active": false, "kinetic_energy": "Hg 83%"}, {"frequency_cm-1": 22, "symmetry": "Ag", "relative_intensity": null, "raman_active": true, "kinetic_energy": "Hg 89%"}, {"frequency_cm-1": 25, "symmetry": "Bg", "relative_intensity": null, "raman_active": true, "kinetic_energy": "Hg 86%"}, {"frequency_cm-1": 26, "symmetry": "Au (∥ b)", "relative_intensity": 0, "raman_active": false, "kinetic_energy": "Hg 64%, Br 25%"}, {"frequency_cm-1": 27, "symmetry": "Bu (⊥ b)", "relative_intensity": 4, "raman_active": false, "kinetic_energy": "Hg 63%, Br 19%, Te 18%"}, {"frequency_cm-1": 29, "symmetry": "Au (∥ b)", "relative_intensity": 3, "raman_active": false, "kinetic_energy": "Hg 74%, Br 23%"}, {"frequency_cm-1": 30, "symmetry": "Bg", "relative_intensity": null, "raman_active": true, "kinetic_energy": "Hg 84%"}, {"frequency_cm-1": 30, "symmetry": "Ag", "relative_intensity": null, "raman_active": true, "kinetic_energy": "Hg 86%"}, {"frequency_cm-1": 32, "symmetry": "Bu (⊥ b)", "relative_intensity": 10, "raman_active": false, "kinetic_energy": "Hg 69%, Br 27%"}, {"frequency_cm-1": 38, "symmetry": "Au (∥ b)", "relative_intensity": 0, "raman_active": false, "kinetic_energy": "Hg 73%, Br 16%"}, {"frequency_cm-1": 40, "symmetry": "Ag", "relative_intensity": null, "raman_active": true, "kinetic_energy": "Hg 46%, Br 41%"}, {"frequency_cm-1": 41, "symmetry": "Au (∥ b)", "relative_intensity": 1, "raman_active": false, "kinetic_energy": "Br 58%, Hg 33%"}, {"frequency_cm-1": 41, "symmetry": "Bg", "relative_intensity": null, "raman_active": true, "kinetic_energy": "Hg 51%, Br 36%"}, {"frequency_cm-1": 42, "symmetry": "Bu (⊥ b)", "relative_intensity": 18, "raman_active": false, "kinetic_energy": "Hg 45%, Br 32%, Te 23%"}, {"frequency_cm-1": 45, "symmetry": "Au (∥ b)", "relative_intensity": 9, "raman_active": false, "kinetic_energy": "Br 43%, Te 39%, Hg 17%"}, {"frequency_cm-1": 46, "symmetry": "Ag", "relative_intensity": null, "raman_active": true, "kinetic_energy": "Br 64%, Hg 34%"}, {"frequency_cm-1": 46, "symmetry": "Bu (⊥ b)", "relative_intensity": 42, "raman_active": false, "kinetic_energy": "Hg 53%, Br 38%"}, {"frequency_cm-1": 46, "symmetry": "Bg", "relative_intensity": null, "raman_active": true, "kinetic_energy": "Br 79%, Hg 21%"}, {"frequency_cm-1": 50, "symmetry": "Bu (⊥ b)", "relative_intensity": 26, "raman_active": false, "kinetic_energy": "Br 53%, Te 31%, Hg 15%"}, {"frequency_cm-1": 50, "symmetry": "Ag", "relative_intensity": null, "raman_active": true, "kinetic_energy": "Br 49%, Hg 48%"}, {"frequency_cm-1": 50, "symmetry": "Au (∥ b)", "relative_intensity": 9, "raman_active": false, "kinetic_energy": "Te 52%, Br 33%, Hg 15%"}, {"frequency_cm-1": 54, "symmetry": "Au (∥ b)", "relative_intensity": 16, "raman_active": false, "kinetic_energy": "Br 66%, Hg 32%"}, {"frequency_cm-1": 55, "symmetry": "Bg", "relative_intensity": null, "raman_active": true, "kinetic_energy": "Br 56%, Hg 43%"}, {"frequency_cm-1": 57, "symmetry": "Bu (⊥ b)", "relative_intensity": 7, "raman_active": false, "kinetic_energy": "Br 76%, Hg 17%"}, {"frequency_cm-1": 60, "symmetry": "Bg", "relative_intensity": null, "raman_active": true, "kinetic_energy": "Hg 49%, Br 40%"}, {"frequency_cm-1": 61, "symmetry": "Ag", "relative_intensity": null, "raman_active": true, "kinetic_energy": "Br 64%, Hg 30%"}, {"frequency_cm-1": 63, "symmetry": "Ag", "relative_intensity": null, "raman_active": true, "kinetic_energy": "Hg 54%, Te 23%, Br 23%"}, {"frequency_cm-1": 65, "symmetry": "Ag", "relative_intensity": null, "raman_active": true, "kinetic_energy": "Br 92%"}, {"frequency_cm-1": 65, "symmetry": "Bg", "relative_intensity": null, "raman_active": true, "kinetic_energy": "Br 65%, Hg 26%"}, {"frequency_cm-1": 66, "symmetry": "Bg", "relative_intensity": null, "raman_active": true, "kinetic_energy": "Br 59%, Hg 33%"}, {"frequency_cm-1": 68, "symmetry": "Au (∥ b)", "relative_intensity": 2, "raman_active": false, "kinetic_energy": "Br 84%"}, {"frequency_cm-1": 70, "symmetry": "Bu (⊥ b)", "relative_intensity": 75, "raman_active": false, "kinetic_energy": "Br 63%, Te 24%"}, {"frequency_cm-1": 82, "symmetry": "Ag", "relative_intensity": null, "raman_active": true, "kinetic_energy": "Br 94%", "motion": "stretches Hg–Br"}, {"frequency_cm-1": 83, "symmetry": "Au (∥ b)", "relative_intensity": 0, "raman_active": false, "kinetic_energy": "Br 85%", "motion": "stretches Hg–Br"}, {"frequency_cm-1": 83, "symmetry": "Bu (⊥ b)", "relative_intensity": 16, "raman_active": false, "kinetic_energy": "Br 91%"}, {"frequency_cm-1": 84, "symmetry": "Bg", "relative_intensity": null, "raman_active": true, "kinetic_energy": "Br 93%", "motion": "stretches Hg–Br"}, {"frequency_cm-1": 87, "symmetry": "Au (∥ b)", "relative_intensity": 29, "raman_active": false, "kinetic_energy": "Br 87%", "motion": "stretches Hg–Br"}, {"frequency_cm-1": 91, "symmetry": "Bu (⊥ b)", "relative_intensity": 19, "raman_active": false, "kinetic_energy": "Br 80%, Hg 19%", "motion": "stretches Hg–Br"}, {"frequency_cm-1": 102, "symmetry": "Ag", "relative_intensity": null, "raman_active": true, "kinetic_energy": "Br 96%", "motion": "stretches Hg–Br"}, {"frequency_cm-1": 105, "symmetry": "Bg", "relative_intensity": null, "raman_active": true, "kinetic_energy": "Br 92%", "motion": "stretches Hg–Br"}, {"frequency_cm-1": 105, "symmetry": "Au (∥ b)", "relative_intensity": 13, "raman_active": false, "kinetic_energy": "Br 84%", "motion": "stretches Hg–Br"}, {"frequency_cm-1": 107, "symmetry": "Bu (⊥ b)", "relative_intensity": 21, "raman_active": false, "kinetic_energy": "Br 92%", "motion": "stretches Hg–Br"}, {"frequency_cm-1": 111, "symmetry": "Bg", "relative_intensity": null, "raman_active": true, "kinetic_energy": "Br 93%", "motion": "stretches Hg–Br"}, {"frequency_cm-1": 111, "symmetry": "Ag", "relative_intensity": null, "raman_active": true, "kinetic_energy": "Br 93%", "motion": "stretches Hg–Br"}, {"frequency_cm-1": 131, "symmetry": "Bu (⊥ b)", "relative_intensity": 7, "raman_active": false, "kinetic_energy": "Te 46%, Br 45%"}, {"frequency_cm-1": 134, "symmetry": "Bg", "relative_intensity": null, "raman_active": true, "kinetic_energy": "Br 55%, Te 38%"}, {"frequency_cm-1": 135, "symmetry": "Au (∥ b)", "relative_intensity": 73, "raman_active": false, "kinetic_energy": "Br 69%, Hg 18%", "motion": "stretches Hg–Br"}, {"frequency_cm-1": 137, "symmetry": "Ag", "relative_intensity": null, "raman_active": true, "kinetic_energy": "Br 65%, Te 24%", "motion": "stretches Hg–Br"}, {"frequency_cm-1": 139, "symmetry": "Au (∥ b)", "relative_intensity": 93, "raman_active": false, "kinetic_energy": "Br 47%, Te 40%"}, {"frequency_cm-1": 143, "symmetry": "Au (∥ b)", "relative_intensity": 2, "raman_active": false, "kinetic_energy": "Te 51%, Br 44%", "motion": "stretches Hg–Te"}, {"frequency_cm-1": 143, "symmetry": "Bu (⊥ b)", "relative_intensity": 20, "raman_active": false, "kinetic_energy": "Br 63%, Te 27%", "motion": "stretches Hg–Br"}, {"frequency_cm-1": 143, "symmetry": "Ag", "relative_intensity": null, "raman_active": true, "kinetic_energy": "Br 52%, Te 34%", "motion": "stretches Hg–Br"}, {"frequency_cm-1": 147, "symmetry": "Bu (⊥ b)", "relative_intensity": 0, "raman_active": false, "kinetic_energy": "Br 49%, Te 35%, Hg 16%", "motion": "stretches Hg–Br and Hg–Te"}, {"frequency_cm-1": 148, "symmetry": "Ag", "relative_intensity": null, "raman_active": true, "kinetic_energy": "Te 52%, Br 43%"}, {"frequency_cm-1": 151, "symmetry": "Bg", "relative_intensity": null, "raman_active": true, "kinetic_energy": "Br 51%, Te 44%"}, {"frequency_cm-1": 151, "symmetry": "Bg", "relative_intensity": null, "raman_active": true, "kinetic_energy": "Br 54%, Te 29%, Hg 17%", "motion": "stretches Hg–Br"}, {"frequency_cm-1": 169, "symmetry": "Ag", "relative_intensity": null, "raman_active": true, "kinetic_energy": "Te 81%"}, {"frequency_cm-1": 171, "symmetry": "Bg", "relative_intensity": null, "raman_active": true, "kinetic_energy": "Te 86%"}, {"frequency_cm-1": 173, "symmetry": "Bu (⊥ b)", "relative_intensity": 100, "raman_active": false, "kinetic_energy": "Br 48%, Hg 37%, Te 16%", "motion": "stretches Hg–Br and Hg–Te"}, {"frequency_cm-1": 176, "symmetry": "Au (∥ b)", "relative_intensity": 30, "raman_active": false, "kinetic_energy": "Br 52%, Hg 35%", "motion": "stretches Hg–Br"}, {"frequency_cm-1": 182, "symmetry": "Ag", "relative_intensity": null, "raman_active": true, "kinetic_energy": "Br 39%, Te 34%, Hg 27%", "motion": "stretches Hg–Br and Hg–Te"}, {"frequency_cm-1": 182, "symmetry": "Bg", "relative_intensity": null, "raman_active": true, "kinetic_energy": "Br 41%, Hg 30%, Te 28%", "motion": "stretches Hg–Br and Hg–Te"}, {"frequency_cm-1": 186, "symmetry": "Bu (⊥ b)", "relative_intensity": 2, "raman_active": false, "kinetic_energy": "Br 43%, Hg 40%, Te 16%", "motion": "stretches Hg–Br and Hg–Te"}, {"frequency_cm-1": 187, "symmetry": "Au (∥ b)", "relative_intensity": 22, "raman_active": false, "kinetic_energy": "Br 42%, Hg 39%, Te 19%", "motion": "stretches Hg–Br and Hg–Te"}, {"frequency_cm-1": 194, "symmetry": "Ag", "relative_intensity": null, "raman_active": true, "kinetic_energy": "Br 43%, Hg 37%, Te 20%", "motion": "stretches Hg–Br and Hg–Te"}, {"frequency_cm-1": 194, "symmetry": "Bg", "relative_intensity": null, "raman_active": true, "kinetic_energy": "Br 45%, Hg 38%, Te 17%", "motion": "stretches Hg–Br"}]}, "structure": {"cell": {"a": 7.517, "b": 10.004, "c": 11.576, "beta": 122.09}, "sites": [["Hg", "4e", -0.0381, 0.1884, 0.0274], ["Hg", "4e", 0.4683, 0.065, 0.6542], ["Te", "4e", 0.0891, 0.0632, 0.6273], ["Br", "4e", 0.2356, 0.7438, 0.7632], ["Br", "4e", 0.2656, 0.021, 0.0142], ["Br", "4e", 0.3488, 0.1539, 0.3675]], "relaxed_in": "r²SCAN+rVV10", "starting_structure": "a calculated one from the Materials Project"}, "ground_state": {"method": "r²SCAN+rVV10", "program": "dft", "energy_above_hull_meV_per_atom": 0, "magnetic_order": "none"}, "notes_on_the_results": {"notes": ["The second strongest line, at 139 cm⁻¹, is 93% as strong as the strongest, so a small error could make them change places.", "The Born charges, as means over directions and each element's atoms, are 2.30 for Hg, 0.33 for Te and −1.64 for Br. A line's dipole needn't follow from the mean Born charges, since their principal values run from 1.67 to 2.83 for Hg, from −0.15 to 0.64 for Te and from −2.64 to −1.03 for Br.", "The lowest vibration at Γ, at 15 cm⁻¹, is too near zero to tell whether the crystal would distort.", "The remaining notes are on the crystal's structure and ground state.", "The crystal's relaxation moved far from the starting structure."]}, "run_times": {"this_property": ["r²SCAN+rVV10 finite-difference Γ-point phonons with their ground state (24 atoms, 24 k-points): 9.7 min on 16 vCPUs (Intel Xeon).", "r²SCAN DFPT permittivity and Born charges with their ground state (24 atoms, 24 k-points, further k-points of its own for the field's response): 9.8 min on 16 vCPUs (Intel Xeon).", "Together these used 5.2 vCPU-hours."]}}